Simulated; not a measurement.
{"property": "core-level binding energies and their shifts (XPS)", "surface": "hydroxylated monoclinic ZrO₂(-111), with 4.5 bridging OH per nm²", "species": "What this step leaves on the surface.", "step": "First ligand exchange, on hydroxylated monoclinic ZrO₂(-111), with 4.5 bridging OH per nm²: Hf(NMe₂)₄ binds at O–H and loses NMe₂ as HNMe₂", "equation": "O–H* + Hf(NMe₂)₄ → O–Hf(NMe₂)₃* + HNMe₂", "notation": "A star marks what is bound to the surface. NMe₂ is dimethylamido.", "molecules": ["Hf(NMe₂)₄, tetrakis(dimethylamido)hafnium (TDMAH)", "HNMe₂, dimethylamine"], "structure_from": "r²SCAN+rVV10 in our DFT code relaxed it, after a search with a learned potential. In that functional the step's energy is -3.19 eV, where a negative one is downhill. That doesn't show that the step occurs, and the product may have lower forms.", "series": ["Core levels after a step on several surfaces: Hf(NMe₂)₄ binds at X–H and loses NMe₂ as HNMe₂, changing the surface", "Core levels after a step on hydroxylated monoclinic ZrO₂(-111), with 4.5 bridging OH per nm²: M(NMe₂)₄ binds at O–H and loses NMe₂ as HNMe₂, changing the central atom M", "Core levels after a step on hydroxylated monoclinic ZrO₂(-111), with 4.5 bridging OH per nm²: HfL₄ binds at O–H and loses L as HL, changing the ligand L"], "slab": "The slab was cut from the bulk crystal, with 3 trilayers, of which the lowest is held. Water was split on it, at places that were sought with the learned potential PET-MAD and ranked in r²SCAN+rVV10. Its back has the same ending, which is held too. Here its cell has 78 O, 36 Zr, 29 H, Hf, 6 C and 3 N in all, on 1.33 nm², which makes 0.75 of the added species per nm². Every OH bridges two Zr, whereas half of those on the like face of HfO₂ are terminal, so the two differ in their sites as well as their cation.", "definition": "A binding energy is the energy that takes one electron out of that atom's core shell, with the other electrons relaxed and the nuclei held, as in the main line of an X-ray photoelectron spectrum (XPS). It counts from the clean face's vacuum level, with the substrate's own lines held where they are on the clean face, as spectra are aligned in practice. A measured spectrum counts from the sample's Fermi level, and so lies several eV lower, so it's the distances between the lines here, the substrate's included, that compare with one. A shift is this line less the other, so that a positive one is a higher binding energy. Its initial-state part is the change in the depth of the shell's Kohn–Sham level without a hole, and its final-state part is the rest, which is negative where the hole is better screened. Satellites, multiplets and vibrations are left out.", "method": "Plane-wave PAW DFT in VASP 6.6.1, in r²SCAN, HSE06 and PBEsol, all on that one structure, with a cutoff of 450 eV, real-space projectors, Gaussian smearing of 0.05 eV, the Γ point, and the Coulomb kernel cut off across the vacuum. The PAW files are O, Zr_sv, H, Hf_sv_GW, C and N_GW. Each energy is the difference of two self-consistent total energies, with and without the hole (ΔSCF). The hole is spherical and has no spin, and the rest of the core is frozen. The runs have no spin. The electron leaves the slab. Our own classical correction turns the thin slab, with a hole in every cell, into a thick solid with one hole. It treats the hole as a charge in a layered dielectric (after Komsa and Pasquarello, Phys. Rev. Lett. 110, 095505, 2013), whose permittivity is the slab's own answer to a field in r²SCAN. With a hole the bands' fillings are held, with few or no empty bands, so VASP's warnings of too few bands and of their order are expected. The energy is minimised until a step gains under 3 meV, or for at most 16 steps (twice, if those still gain over 30), in PBEsol from the ground state's orbitals, and then in each other functional from the last one's. That aims at the state which grows out of the ground state, though where the hole pulls an empty level down, electrons can drift into it. Charges are Bader's, from critic2, and count the hole's own. They're only a rough guide to a shift, since a hole makes its atom's basin swell, and the border between two atoms of one element moves easily. So a species' gain of Bader electrons overstates what the hole draws from the slab, most of all where its atom is bonded to the surface. A bond here is a distance within about 0.4 Å of the sum of two covalent radii.", "scale": "The calculation gives only differences, so each functional is made to match one measured line of each element, which no shift depends on: Hf 4f7/2 at 14.2 eV from the Fermi level in hafnium (as given by the X-Ray Data Booklet), with HSE06 made to match r²SCAN on HfCl4 gas instead; N 1s at 405.52 eV in NH3 gas (as given by Jana and Herbert, 2023); C 1s at 290.84 eV in CH4 gas (as given by Wang and Chong, 2025); Zr 3d5/2 at 178.8 eV from the Fermi level in zirconium (as given by the X-Ray Data Booklet), with HSE06 made to match r²SCAN on ZrCl4 gas instead; O 1s at 539.9 eV in H2O gas (as given by Ozaki et al., 2016). ", "known_errors": "Our lab check was on OH, water and small molecules on oxides, half of them on TiO₂. r²SCAN missed 14 measured shifts between two lines of one element in one sample by 0.30 eV on average, or 11% of their mean size (HSE06 by 0.31 eV and PBEsol by 0.29 eV), and by 1.1 at most, and had the right sign in 14 of the 14 of 0.2 eV or more. It missed 4 distances between lines of unlike elements by 0.34 eV on average, or 0.16% (HSE06 by 0.26 eV and PBEsol by 0.53 eV), and by 0.5 at most. That met our own marks. It had no case like this one, with such a species on this sort of substrate, so these values' errors may be larger. A transition metal's own line in a compound is less sure: r²SCAN missed 6 measured shifts of Ti, Cr, Fe and Co between gases by 0.45 eV on average, or 18% (HSE06 by 0.30 eV). The scale of Hf and Zr is set in a metallic crystal, and carries over to other materials less well. On such scales r²SCAN's binding energies of gases were off from measurements by -0.1 to +0.1 eV for Sn, -1.2 to -0.3 eV for Ti, -1.1 to -0.3 eV for Cr, +0.3 to +0.4 eV for Fe and +0.2 to +0.9 eV for Co (at most 0.3%), and no other element was tested. A distance between such a line and another element's has that error too, and shifts between like compounds should be surer. On the molecules by which we chose the PAW files, r²SCAN's shifts differed on average from those of all-electron PySCF, whose whole core relaxes, by 0.04 eV for Hf (2%; 3 molecules; 0.25 eV in the final-state part alone), 0.04 eV for N (1%; 8 molecules; 0.02 eV in the final-state part alone), 0.05 eV for C (1%; 10 molecules; 0.03 eV in the final-state part alone), 0.05 eV for Zr (2%; 4 molecules; 0.05 eV in the final-state part alone) and 0.03 eV for O (2%; 8 molecules; 0.05 eV in the final-state part alone). In tests on a few insulators and semiconductors, a line moved by 0.03 eV on average and 0.16 at most with the holes twice as far apart, at the same coverage (21 holes, in PBEsol); by 0.03 eV on average and 0.10 at most with a thicker slab (9 holes, in PBEsol); by 0.01 eV on average and 0.08 at most with a finer k-mesh (15 holes, in PBEsol); by 0.03 eV on average and 0.13 at most with a cutoff of 600 eV and exact projectors (9 holes, in r²SCAN). Between our thin slabs of one compound, the distance of the substrate's own lines from each other varies by up to about 0.4 eV (0.7 in SrTiO₃). No shift of a surface species from a free molecule was checked against measurements, and such a one also has the error of the face's vacuum level. The lines are for this coverage, and include the field of the species in the other cells. In three PBEsol tests outside metals, a quarter of the coverage moved a line by 0.14 to 0.37 eV, or 14 to 27% of the species' change to the vacuum level. A line also depends on its structure: bonds 0.02 Å shorter moved one molecule's Hf 4f by 0.22 eV.", "substrate": {"about": "Its own lines are of a hole on one atom near the clean slab's middle, which is only 5 Å under its outermost atoms, moved by their initial-state shifts to the mean of that element's atoms there.", "binding_energy_eV": {"Zr 3d5/2": {"r²SCAN": 186.1, "HSE06": 186.12, "PBEsol": 185.78}, "O 1s": {"r²SCAN": 534.66, "HSE06": 534.63, "PBEsol": 534.83}}, "standard_deviation_of_those_atoms'_levels_in_r²SCAN_eV": {"Zr": 0.05, "O": 0.22}, "electronic_permittivity_in_the_slab's_middle_in_r²SCAN": 4.9, "change_of_the_vacuum_level_from_the_clean_face's_in_r²SCAN_eV": -0.23}, "lines": [{"line": "Hf 4f7/2", "atom": "Hf1", "which_is": "Hf in C6H18HfN3, bonded to 3 N, and to 2 O of the surface", "atoms_like_it_with_itself": 1, "bond_lengths_ang": {"N": [2.07, 2.16, 2.18], "surface O": [1.9, 2.18]}, "height_over_the_clean_face's_outermost_heavy_atom_ang": 1.2, "binding_energy_eV": {"r²SCAN": 20.1, "HSE06": 20.08, "PBEsol": 19.83}, "shifts": [{"from": "free Hf(NMe2)4's Hf bonded to 4 N", "eV": {"r²SCAN": -0.1, "HSE06": -0.11, "PBEsol": -0.09}, "initial-state_part_in_r²SCAN_eV": 0.81, "final-state_part_in_r²SCAN_eV": -0.91}], "in_r²SCAN": {"bader_charge_without_and_with_the_hole_e": [2.42, 2.46], "species'_gain_of_bader_electrons_with_the_hole": 0.38, "correction_for_the_hole's_images_already_included_eV": 2.73}}, {"line": "N 1s", "atom": "N2", "which_is": "N in C6H18HfN3, bonded to 2 C and Hf, and to Zr of the surface", "atoms_like_it_with_itself": 2, "bond_lengths_ang": {"C": [1.46, 1.47], "Hf": [2.16], "surface Zr": [2.43]}, "height_over_the_clean_face's_outermost_heavy_atom_ang": 0.9, "binding_energy_eV": {"r²SCAN": 402.66, "HSE06": 402.75, "PBEsol": 402.83}, "shifts": [{"from": "free Hf(NMe2)4's N bonded to 2 C and Hf", "eV": {"r²SCAN": -0.3, "HSE06": -0.25, "PBEsol": -0.3}, "initial-state_part_in_r²SCAN_eV": 0.77, "final-state_part_in_r²SCAN_eV": -1.07}], "in_r²SCAN": {"bader_charge_without_and_with_the_hole_e": [-1.32, -1.22], "species'_gain_of_bader_electrons_with_the_hole": 0.22, "range_of_the_like_atoms'_initial-state_shifts_from_this_one_eV": [0.0, 0.17], "correction_for_the_hole's_images_already_included_eV": 2.66}}, {"line": "C 1s", "atom": "C3", "which_is": "C in C6H18HfN3, bonded to 3 H and N", "atoms_like_it_with_itself": 6, "bond_lengths_ang": {"H": [1.09, 1.1, 1.1], "N": [1.46]}, "height_over_the_clean_face's_outermost_heavy_atom_ang": 1.7, "binding_energy_eV": {"r²SCAN": 290.08, "HSE06": 290.11, "PBEsol": 290.03}, "shifts": [{"from": "free Hf(NMe2)4's C bonded to 3 H and N (the mean of 8 such atoms, at 290.92 eV in r²SCAN, which lie from 290.85 to 290.98)", "eV": {"r²SCAN": -0.84, "HSE06": -0.83, "PBEsol": -0.86}, "initial-state_part_in_r²SCAN_eV": 0.33, "final-state_part_in_r²SCAN_eV": -1.17}], "in_r²SCAN": {"bader_charge_without_and_with_the_hole_e": [0.37, -0.77], "species'_gain_of_bader_electrons_with_the_hole": 0.15, "range_of_the_like_atoms'_initial-state_shifts_from_this_one_eV": [-0.25, 0.23], "correction_for_the_hole's_images_already_included_eV": 2.72}}, {"line": "N 1s", "atom": "N4", "which_is": "N in C6H18HfN3, bonded to 2 C and Hf", "atoms_like_it_with_itself": 1, "bond_lengths_ang": {"C": [1.45, 1.45], "Hf": [2.07]}, "height_over_the_clean_face's_outermost_heavy_atom_ang": 3.2, "binding_energy_eV": {"r²SCAN": 402.24, "HSE06": 402.27, "PBEsol": 402.44}, "shifts": [{"from": "free Hf(NMe2)4's N bonded to 2 C and Hf", "eV": {"r²SCAN": -0.72, "HSE06": -0.73, "PBEsol": -0.69}, "initial-state_part_in_r²SCAN_eV": 0.16, "final-state_part_in_r²SCAN_eV": -0.88}], "in_r²SCAN": {"bader_charge_without_and_with_the_hole_e": [-1.29, -1.2], "species'_gain_of_bader_electrons_with_the_hole": 0.21, "correction_for_the_hole's_images_already_included_eV": 2.94}}, {"line": "Zr 3d5/2", "atom": "Zr5", "which_is": "surface Zr bonded to 6 O, and to N of the species", "atoms_like_it_with_itself": 2, "bond_lengths_ang": {"O": [2.08, 2.08, 2.09, 2.19, 2.21, 2.31], "species N": [2.43]}, "height_over_the_clean_face's_outermost_heavy_atom_ang": -1.5, "binding_energy_eV": {"r²SCAN": 186.03, "HSE06": 186.07, "PBEsol": 185.71}, "shifts": [{"from": "the substrate's own line", "eV": {"r²SCAN": -0.07, "HSE06": -0.05, "PBEsol": -0.08}, "initial-state_part_in_r²SCAN_eV": -0.07, "final-state_part_in_r²SCAN_eV": 0.0}], "in_r²SCAN": {"bader_charge_without_and_with_the_hole_e": [2.65, 2.67], "range_of_the_like_atoms'_initial-state_shifts_from_this_one_eV": [0.0, 0.25], "correction_for_the_hole's_images_already_included_eV": 2.43}}, {"line": "O 1s", "atom": "O6", "which_is": "surface O bonded to 3 Zr, and to Hf of the species", "atoms_like_it_with_itself": 1, "bond_lengths_ang": {"Zr": [2.2, 2.21, 2.35], "species Hf": [2.18]}, "height_over_the_clean_face's_outermost_heavy_atom_ang": -0.9, "binding_energy_eV": {"r²SCAN": 534.61, "HSE06": 534.64, "PBEsol": 534.77}, "shifts": [{"from": "the substrate's own line", "eV": {"r²SCAN": -0.05, "HSE06": 0.0, "PBEsol": -0.06}, "initial-state_part_in_r²SCAN_eV": -0.02, "final-state_part_in_r²SCAN_eV": -0.03}], "in_r²SCAN": {"bader_charge_without_and_with_the_hole_e": [-1.36, -0.84], "correction_for_the_hole's_images_already_included_eV": 2.49}}, {"line": "O 1s", "atom": "O7", "which_is": "surface O bonded to Zr, and to Hf of the species", "atoms_like_it_with_itself": 1, "bond_lengths_ang": {"Zr": [2.08], "species Hf": [1.9]}, "hydrogen_bonds": ["accepted from O, 2.08 Å from the H"], "height_over_the_clean_face's_outermost_heavy_atom_ang": 0.4, "binding_energy_eV": {"r²SCAN": 534.45, "HSE06": 534.42, "PBEsol": 534.62}, "shifts": [{"from": "the substrate's own line", "eV": {"r²SCAN": -0.21, "HSE06": -0.22, "PBEsol": -0.21}, "initial-state_part_in_r²SCAN_eV": -0.26, "final-state_part_in_r²SCAN_eV": 0.05}], "in_r²SCAN": {"bader_charge_without_and_with_the_hole_e": [-1.24, -0.75], "correction_for_the_hole's_images_already_included_eV": 2.59}}], "agreement_of_the_functionals": {"shifts_whose_sign_they_agree_on": 4, "shifts_whose_sign_they_disagree_on": 0, "other_shifts_within_0.1_eV_of_zero_in_one_or_more": 3, "their_mean_span": "0.03 eV, or 11% of the shifts' mean size"}, "clean_face's_top_atoms'_binding_energies_in_r²SCAN_eV": ["O bonded to H and 2 Zr, 0.0 Å deep: 535.68", "O bonded to H and 2 Zr, 0.3 Å deep: 536.22", "Zr bonded to 7 O, 1.2 Å deep: 186.55", "O bonded to 3 Zr, 1.2 Å deep: 534.07", "Zr bonded to 6 O, 1.7 Å deep: 185.88", "O bonded to 4 Zr, 2.6 Å deep: 534.58", "Zr bonded to 7 O, 2.0 Å deep: 186.24", "O bonded to 3 Zr, 1.8 Å deep: 534.34", "O bonded to 3 Zr, 2.8 Å deep: 534.17"], "structure": {"about": "In Å, with z along the outward normal. The atoms with lines are numbered, and the rest of the species and the slab's nearest atoms follow.", "cell_ang": [[11.97, 0.0, 0.0], [-4.981, 11.115, 0.0], [0.0, 0.0, 26.0]], "atoms": ["Hf1 0.00 0.00 0.00", "N2 0.98 -1.91 -0.22", "C3 0.40 -3.03 0.51", "N4 -0.39 -0.14 2.02", "Zr5 0.99 -2.00 -2.65", "O6 0.57 0.10 -2.10", "O7 -1.73 0.00 -0.80", "C -1.74 -0.39 2.51", "C 0.53 -0.07 3.13", "H -1.80 -1.35 3.06", "H -2.07 0.40 3.20", "H -2.45 -0.44 1.69", "H 0.25 0.73 3.84", "H 1.55 0.14 2.79", "H 0.56 -1.00 3.71", "C -0.26 2.86 0.38", "N 0.87 2.00 -0.03", "C 1.99 2.30 0.87", "H -1.15 2.70 -0.24", "H 0.00 3.92 0.29", "H -0.54 2.66 1.42", "H 2.75 1.52 0.84", "H 2.47 3.26 0.60", "H 1.64 2.39 1.90", "C 2.32 -1.65 0.32", "H -0.65 -3.16 0.24", "H 0.93 -3.97 0.29", "H 0.46 -2.86 1.59", "H 2.76 -0.76 -0.14", "H 2.29 -1.51 1.41", "H 3.00 -2.49 0.12", "O 2.96 -1.37 -2.87", "Zr -1.64 0.45 -2.82", "O -0.30 -3.56 -2.17", "H -2.69 -1.82 -1.07", "O 0.95 -2.36 -4.71", "H 3.78 1.65 -0.98", "H 4.70 -1.33 -0.81", "O 2.22 -3.78 -2.34", "Zr 1.47 2.09 -2.39", "O 3.23 1.04 -1.47", "O -1.11 -1.48 -3.47", "H -1.73 -5.09 -0.77", "O 0.37 3.92 -2.13", "O 5.11 -2.12 -1.18", "O -0.34 2.03 -3.65", "O -3.61 -0.14 -2.75", "O 2.41 -6.35 -1.42", "H 2.91 -5.67 -0.97", "O -2.69 2.29 -2.69", "O 2.49 1.23 -3.99", "O 2.90 3.65 -2.35", "O -3.19 -2.56 -1.46", "O -1.27 -5.84 -1.15", "Zr 0.67 -5.44 -2.42"]}, "run_times": ["the ground state of a slab in VASP, in PBEsol and then r²SCAN and then HSE06, with its answer to a field (153 atoms): 4,956 s on 16 vCPUs (Intel Xeon).", "a core hole of a slab in VASP, in PBEsol and then r²SCAN and then HSE06, 7 runs (153 atoms): 2,328 to 3,746 s each on 16 vCPUs (AMD EPYC, Intel Xeon)."]}